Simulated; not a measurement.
{"formula": "NbCrGe", "space_group": "P-62m", "property": "magnetic moments under pressure", "method": {"name": "r²SCAN, from cells of slightly less and more volume with the shape and atoms relaxed, at 0 K", "program": "dft", "known_error": "In our tests of r²SCAN on three strongly magnetic metals, the net moment's fall with pressure was within 12% of the measured one in two of them, but three times too small in YFe₂, and in 29 crystals whose d ln m/d ln V was 1 or more, another meta-GGA found no magnetic order in half, and typically differed by a factor of two in the rest."}, "notes": ["r²SCAN can give V, Cr or Mn moments that are too large, or that the real metal lacks, and may then make it far too soft. In one test, on ten metals in which a third or more of the atoms were of those elements and had at least 1 μB, three bulk moduli were 24 to 43% below the measured ones, and the rest within 18%.", "The remaining notes are on the crystal's structure and ground state.", "r²SCAN puts the magnetic metals Cr, Fe and Co too low in energy beside many of their compounds, so one that has been made can seem unstable, most of all where that element is among its competing phases.", "r²SCAN can give a metal moments that are too large, or that the real one lacks, and can choose the wrong order.", "r²SCAN's large moments on Cr made several metals' volumes over 5% too large in our tests."], "caution": "Some of these results are doubtful; see the notes after them.", "values": {"log_moment_slope_with_log_volume": 2.04, "hydrostatic_bulk_modulus_GPa": 142}, "structure": {"cell": {"a": 6.617, "c": 3.686}, "sites": [["Nb", "3f", 0.4159, 0, 0], ["Cr", "3g", 0.7512, 0, 0.5], ["Ge", "1a", 0, 0, 0], ["Ge", "2d", "1/3", "2/3", 0.5]], "relaxed_in": "r²SCAN", "starting_structure": "a calculated one from the Materials Project"}, "ground_state": {"method": "r²SCAN", "program": "dft", "energy_above_hull_meV_per_atom": 13, "magnetic_order": "ferromagnetic"}, "notes_on_the_results": {"notes": ["With 2% less and more volume (steps of 0.02 in ln V), and the shape and atoms relaxed, in the same magnetic order, the pressure changes by +2.85 and −2.83 GPa, which is a bulk modulus of 142 GPa. Each 1% of volume changes a by 0.46% and c by 0.08%.", "The integral of the spin density's size, which is 1.23 μB per atom, changes by −4.50% when squeezed and by +3.66% when stretched, so d ln m/d ln V is 2.04. The net moment changes by −0.077 and +0.044 μB per formula unit.", "Its elastic constants didn't settle whether the structure is mechanically stable, and these results are for it with its symmetry kept.", "The remaining notes are on the crystal's structure and ground state.", "Learned potentials relaxed some other structures of this formula and put them higher, and DFT didn't calculate them, so one may still be lower."]}, "run_times": {"this_property": ["r²SCAN relaxation in a fixed cell, 7 runs (9 atoms, 896 k-points, spin-polarised): from 24 s (2 steps) to 46 s (3 steps) on 16 vCPUs (AMD EPYC), summing to 4.4 min."]}}